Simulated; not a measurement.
{"formula": "MgRuIrO6", "space_group": "P-31c", "property": "Mössbauer parameters", "of": {"nucleus": "99Ru"}, "method": {"name": "r²SCAN", "program": "dft", "known_error": "In our tests its isomer shifts missed 11 measured ones by 0.06 mm/s on average, of a range of 1.9."}, "notes": ["The parameters are for atoms at rest. Velocities are for the γ ray of 89.4 keV. The coupling is eQVzz, for the excited level's tabulated quadrupole moment Q of +231 mb (Stone, IAEA, INDC(NDS)-0833, 2021).", "The hyperfine field rests on the calculated magnetic order, leaves out its orbital and dipolar parts, which can be as large, and isn't given as a value. In our tests on two oxides, with parallel spins, it was 0.9 and 2.9 times the measured one.", "The isomer shift is against Ru metal, from the density at the nucleus by a straight line that is fitted to the measured shifts of 11 sites. Four of those are complex ions, which we calculated in salts of our own choice. We haven't compared this nucleus's calculated couplings with measured ones.", "Spin–orbit coupling is left out, which can move the gradients at and beside Ir. In our tests it moved some heavy elements' by next to nothing, and Bi's in Bi₂Se₃ by over half.", "The gradients are those of the magnetic state, whose order, uneven filling of the orbitals or slight distortion can give a site a gradient or an asymmetry that the structure's symmetry forbids.", "The gradient at Ru depends on how its open d shell is filled, which spin–orbit coupling, left out here, can change. In our tests on four salts of Fe with nearly degenerate d orbitals, the splittings were mostly 1.6 to 3 times too large.", "The remaining notes are on the crystal's structure and ground state.", "Without a U, r²SCAN can turn an insulating oxide or halide with moments into a metal.", "The magnetic orders were compared without spin–orbit coupling, which is strong on Ru and Ir, and can change which is lowest.", "r²SCAN can give a metal moments that are too large, or that the real one lacks, and can choose the wrong order."], "values": {"sites": {"Ru": {"isomer_shift_mm_per_s": -0.05, "quadrupole_coupling_mm_per_s": 0.37, "Vzz_1e21_V_per_m2": 4.74, "asymmetry": 0, "Vzz_axis": "along c", "contact_hyperfine_field_T": null}}}, "structure": {"cell": {"a": 4.981, "c": 8.495}, "sites": [["Mg", "2c", "1/3", "2/3", 0.25], ["Ru", "2b", 0, 0, 0], ["Ir", "2d", "2/3", "1/3", 0.25], ["O", "12i", 0.0098, 0.3357, 0.6234]], "relaxed_in": "r²SCAN", "starting_structure": "a calculated one from the Alexandria database"}, "ground_state": {"method": "r²SCAN", "program": "dft", "energy_above_hull_meV_per_atom": 89, "magnetic_order": "ferrimagnetic"}, "notes_on_the_results": {"notes": ["At Ru the calculation gives a contact hyperfine field of −36.0 T, counted as positive along the crystal's net spin moment.", "By Löwdin's projections, Ru's d orbitals hold 6.01 electrons, and dxy + dx²−y² − (dxz + dyz)/2 − dz² is −0.01, with z along the axis of Vzz. These counts move charge from anions to cations, so they compare only between sites with like neighbours, and to about 0.03 electron. A positive imbalance makes Vzz more positive, but uneven p orbitals, which aren't counted, often outweigh it."]}, "run_times": {"this_property": ["r²SCAN single point with electric field gradients, 2 runs (18 atoms, spin-polarised): 39 s (600 k-points) and 59 s (1,296 k-points) on 16 vCPUs (AMD EPYC).", "r²SCAN single point (18 atoms, 600 k-points, spin-polarised): 32 s on 16 vCPUs (AMD EPYC).", "Together these used 35 vCPU-minutes."]}}